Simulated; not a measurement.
{"formula": "MnVF4", "space_group": "Cmmm", "property": "infrared spectrum", "method": {"name": "r²SCAN+U (U = 1.7 eV on Mn and 1 eV on V), from the harmonic vibrations at Γ and the Born charges, with those charges from Berry phases, and with the electronic permittivity in HSE06", "program": "dft", "known_error": "In our tests of r²SCAN on 200 measured infrared and Raman lines of 41 crystals, half of the frequencies were within 1.6% and nine in ten within 7%, soft ones worst, but no intensity was compared with a measurement; none of those tests was on a magnet."}, "notes": ["In our tests HSE06's electronic permittivity was 5% below the measured one in MnO, and 7 to 25% below PBEsol+U's in four oxides.", "By symmetry, the optical modes are 2Ag + 2B1g + B2g + B3g, seen in Raman spectra alone; and 3B1u + 3B2u + 3B3u, seen in infrared spectra alone.", "Only a few kinds of bond are examined in naming a mode's motion, so it may also stretch others.", "The lines are at their harmonic, transverse frequencies. Stability away from Γ wasn't calculated. Intensities are areas, averaged over directions and for a mole of the formula as it's written. A relative one has the largest as 100, and is null where symmetry forbids the line. Brackets give the direction of the field that is absorbed. Only the main shares of the kinetic energy are given.", "The remaining notes are on the crystal's structure and ground state.", "In our tests on five chlorides and bromides, the gap in r²SCAN with a U was up to 1.5 eV too narrow. We have tested no fluoride, whose gap may be several eV too narrow.", "r²SCAN+U can choose the wrong magnetic order, or give one to a crystal that really has none."], "values": {"infrared_active_lines": 9, "strongest_line_cm-1": 400, "its_intensity_km_per_mol": 402, "total_intensity_km_per_mol": 1422, "highest_polar_longitudinal_frequency_cm-1": 532, "lines": [{"frequency_cm-1": 53, "symmetry": "B1g", "relative_intensity": null, "raman_active": true, "kinetic_energy": "F 100%"}, {"frequency_cm-1": 135, "symmetry": "B1u (∥ c)", "relative_intensity": 3, "raman_active": false, "kinetic_energy": "Mn 42%, V 30%, F 28%"}, {"frequency_cm-1": 177, "symmetry": "B2u (∥ b)", "relative_intensity": 16, "raman_active": false, "kinetic_energy": "F 68%, Mn 32%"}, {"frequency_cm-1": 181, "symmetry": "B3u (∥ a)", "relative_intensity": 24, "raman_active": false, "kinetic_energy": "F 79%"}, {"frequency_cm-1": 209, "symmetry": "B1g", "relative_intensity": null, "raman_active": true, "kinetic_energy": "F 100%"}, {"frequency_cm-1": 247, "symmetry": "B3g", "relative_intensity": null, "raman_active": true, "kinetic_energy": "F 100%", "motion": "stretches Mn–F"}, {"frequency_cm-1": 265, "symmetry": "B3u (∥ a)", "relative_intensity": 7, "raman_active": false, "kinetic_energy": "Mn 53%, V 42%"}, {"frequency_cm-1": 287, "symmetry": "B2u (∥ b)", "relative_intensity": 1, "raman_active": false, "kinetic_energy": "V 43%, Mn 35%, F 22%"}, {"frequency_cm-1": 319, "symmetry": "B2g", "relative_intensity": null, "raman_active": true, "kinetic_energy": "F 100%", "motion": "stretches V–F"}, {"frequency_cm-1": 327, "symmetry": "B1u (∥ c)", "relative_intensity": 70, "raman_active": false, "kinetic_energy": "F 70%, Mn 28%", "motion": "stretches Mn–F"}, {"frequency_cm-1": 386, "symmetry": "B1u (∥ c)", "relative_intensity": 57, "raman_active": false, "kinetic_energy": "F 60%, V 40%", "motion": "stretches V–F"}, {"frequency_cm-1": 387, "symmetry": "Ag", "relative_intensity": null, "raman_active": true, "kinetic_energy": "F 100%", "motion": "stretches Mn–F and V–F"}, {"frequency_cm-1": 400, "symmetry": "B2u (∥ b)", "relative_intensity": 100, "raman_active": false, "kinetic_energy": "F 68%, V 29%", "motion": "stretches V–F"}, {"frequency_cm-1": 412, "symmetry": "B3u (∥ a)", "relative_intensity": 76, "raman_active": false, "kinetic_energy": "F 74%, V 23%", "motion": "stretches V–F and Mn–F"}, {"frequency_cm-1": 486, "symmetry": "Ag", "relative_intensity": null, "raman_active": true, "kinetic_energy": "F 100%", "motion": "stretches V–F and Mn–F"}]}, "structure": {"cell": {"a": 6.849, "b": 6.861, "c": 3.286}, "sites": [["Mn", "2a", 0, 0, 0], ["V", "2c", 0.5, 0, 0.5], ["F", "4g", 0.3085, 0, 0], ["F", "4j", 0, 0.1967, 0.5]], "relaxed_in": "r²SCAN+U (U = 1.7 eV on Mn and 1 eV on V)", "starting_structure": "a calculated one from the Alexandria database"}, "ground_state": {"method": "r²SCAN+U", "program": "dft", "energy_above_hull_meV_per_atom": 3, "magnetic_order": "ferrimagnetic"}, "notes_on_the_results": {"notes": ["The Born charges, as means over directions and each element's atoms, are 2.40 for Mn, 2.08 for V and −1.12 for F. A line's dipole needn't follow from the mean Born charges, since their principal values run from −1.60 to −0.58 for F."]}, "run_times": {"this_property": ["r²SCAN+U finite-difference Γ-point phonons with their ground state (6 atoms, 180 k-points, spin-polarised): 34 s on 16 vCPUs (Intel Xeon).", "r²SCAN+U single point with Berry-phase polarisation, 11 runs (6 atoms, 324 k-points, spin-polarised): 13 to 50 s each on 4 vCPUs (Intel Xeon), summing to 4.9 min.", "HSE06 single point (6 atoms, 54 k-points, spin-polarised): 13 s on 16 vCPUs (Intel Xeon).", "HSE06 DFPT permittivity and Born charges with their ground state (6 atoms, 54 k-points, further k-points of its own for the field's response, spin-polarised): 94 s on 16 vCPUs (Intel Xeon).", "Together these used 57 vCPU-minutes."]}}